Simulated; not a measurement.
{"material": "perovskite BaTiO₃ with 1 Ta for Ti and 1 N for O in 8 formula units, in the lowest arrangement found, stress-free", "wanted": "its permittivity, soft modes and gap, as a capacitor's dielectric", "series": ["perovskite ATiO₃ with 1 Ta for Ti and 1 N for O in 8 formula units, in the lowest arrangement found, stress-free: A changes", "perovskite BaTiO₃ with 1 M for Ti and 1 N for O in 8 formula units, in the lowest arrangement found, stress-free: M changes", "perovskite BaMO₃ with 1 Ta for M and 1 N for O in 8 formula units, in the lowest arrangement found, stress-free: M changes"], "method": "Plane-wave PAW DFT in VASP 6.6.1 (a patched build, r10), at 0 K and without spin, in a neutral periodic cell, Ba₈Ti₇TaO₂₃N. It has a cutoff of 600 eV, mostly the GW potentials, a correction for Pulay stress, and 8 k-points, moved a quarter of a step off Γ. The learned potential PET-MAD relaxed all 3 distinct arrangements of the added and missing atoms. It then searched for distortions from 40 shaken starts, and PBEsol relaxed its lowest 3 minima and went on from the lowest. Each functional relaxed the atoms and the lattice itself, and went on downhill wherever a vibration at Γ was unstable, alone or with a strain, whose stiffness was taken from the learned potential. So only distortions with this cell's period were tried. Force constants are by central differences: along all 117 directions in PBEsol, and along the soft and polar ones (10 in r²SCAN+rVV10 and 13 in the LDA) in the others, with PBEsol's between the rest. Optical permittivities and Born charges are by perturbation theory, which VASP doesn't have for meta-GGAs. So each permittivity that is labelled r²SCAN+rVV10 has that functional's structure and forces, but PBEsol's optical part and Born charges on that structure. For fields of 1 MV/cm, the atoms are relaxed at fixed strain under the field's forces on their zero-field Born charges, with the symmetry that the field leaves. Gaps are on a finer mesh through Γ. A hybrid's is for the r²SCAN+rVV10 structure, as PBEsol's gap there plus the hybrid's change from it on a coarse mesh. The dielectric-dependent hybrid is PBE0 with its share of exact exchange set to 1 over PBEsol's mean optical permittivity there.", "definitions": "Permittivities are relative and at fixed strain, for one domain with classical ions at 0 K, and have no part from moving walls, hopping defects or carriers. a, b and c are the conventional axes of the ideal perovskite structure, as this cell deforms them. Where it shears them, values along a, b and c are along the three perpendicular directions that lie nearest to them. A mean is a third of the trace. A numerical range is for every force constant being 0.1 eV/Å² stiffer or softer, and a permittivity is given as over a value where a direction that carries a dipole is too flat to resolve. The permittivity between two fields is the change in electric displacement over the change in field, each applied to the relaxed cell. An axis's soft mode is the lowest transverse vibration that gives at least a tenth of the ions' permittivity along it, or else the one that gives most. Where several give about a tenth, a slight change in the forces can change which that is. A negative frequency is an imaginary one. A polar distortion is one that allows a polarisation which the ions on their ideal sites wouldn't, and may be only a dopant's off-centring. Shifts are from the nearest ideal sites, less the anions' mean shift. Their polarisation has no part from the electrons, and includes that of the atoms that move around a dopant or vacancy, which isn't ferroelectricity. Space groups hold within 0.012 Å, and coordinations are Hoppe's effective ones. A cell's framework is the bonds of the cations on Ti's sites, up to 1.3 times each one's mean length. The cell counts as its phase while it keeps most of the ideal framework's bonds, gains few others, and keeps roughly its shape, so it may be tilted, distorted, or rebuilt around a dopant.", "known_errors": ["Against measurements, where the first method is judged by marks that were set beforehand. In these checks alone, a cell with any polar distortion counts as having a 1/ε of 0, since none of the measured crystals is ferroelectric.", "1/ε of titanates and KTaO₃ at room temperature, in r²SCAN+rVV10, PBEsol and the LDA: 5 values are off by a mean 46%, 61% and 32%, or with signs −43%, −61% and −12% (mark 20%). That misses. Scored again afterwards, with each polar cell's own permittivity: 5 values are off by a mean 36%, 42% and 32%, or with signs −33%, −41% and −12%.", "1/ε of rutile, titanates and BaZrO₃ under 50 K, in r²SCAN+rVV10, PBEsol and the LDA: 6 values are off by a mean 32%, 49% and 31%, or with signs −27%, −49% and −2.7% (mark 20%). That misses.", "1/ε between undoped oxides or their axes, in r²SCAN+rVV10, PBEsol and the LDA: 20 changes are off by 23%, 24% and 26% of their mean size (mark 50%); the sign is right in 20, 20 and 20 of 20 (mark 80%). That passes. Scored again afterwards, with each polar cell's own permittivity: 20 changes are off by 24%, 26% and 26% of their mean size; the sign is right in 20, 19 and 20 of 20.", "1/ε with doping or alloying, in rutile, perovskites and MgO, where Al in rutile has only a sign, in r²SCAN+rVV10, PBEsol and the LDA: 7 changes are off by 132%, 122% and 136% of their mean size (mark 50%); the sign is right in 8, 5 and 7 of 10 (mark 80%). That misses. Scored again afterwards, with each polar cell's own permittivity: 7 changes are off by 62%, 72% and 63% of their mean size; the sign is right in 8, 6 and 7 of 10.", "Whether a crystal, alloy or strained film is ferroelectric when cold, in r²SCAN+rVV10, PBEsol and the LDA: it's right in 17, 15 and 17 of 19 (mark 80%). That passes.", "SrTiO₃'s permittivity between ±1 MV/cm at room temperature, from a fit that is probably extrapolated, and which of two directions in rutile a field lowers more, in r²SCAN+rVV10, PBEsol and the LDA: 1 value is off by 39%, 54% and 17%, or with signs 39%, 54% and 17% (mark 30%); the sign is right in 1, 1 and 1 of 1 (mark 100%). That misses.", "Undoped oxides' soft modes at room temperature, in r²SCAN+rVV10, PBEsol and the LDA: 11 values are off by a mean 17%, 27% and 15%, or with signs −14%, −27% and −9% (mark 15%). That misses.", "Undoped oxides' lattice constants at room temperature, in r²SCAN+rVV10, PBEsol and the LDA: 12 values are off by a mean 0.2%, 0.3% and 1.2%, or with signs −0.2%, −0.3% and −1.2% (mark 0.5%). That passes.", "Undoped oxides' optical permittivity, which for the first method is PBEsol's on its structure, in r²SCAN+rVV10, PBEsol and the LDA: 7 values are off by a mean 15%, 16% and 15%, or with signs 15%, 16% and 15% (mark 10%). That misses.", "Undoped oxides' gaps, mostly optical ones, in HSE06, the dielectric-dependent hybrid, r²SCAN+rVV10, PBEsol and the LDA: 18 values are off by a mean 8%, 6%, 29%, 42% and 40%, or with signs −2.6%, 3.0%, −29%, −42% and −40% (mark 10%); 11 changes are off by 38%, 20%, 38%, 48% and 43% of their mean size (mark 50%); the sign is right in 10, 11, 10, 9 and 10 of 11 (mark 80%). That passes.", "A ferroelectric cell's permittivity is that of one frozen domain. So a dopant or strain that makes it more polar can lower it here, and yet raise it at room temperature, by bringing the Curie point nearer. No such permittivity has a check against measurements.", "A finer k-mesh moved a soft mode's force constant by up to 0.1 eV/Å² in rutile, anatase and SrTiO₃, which is about 3% of a permittivity of 100, and 30% of one of 1,000. Equivalent axes can differ by as much. Four cases were repeated whole on finer meshes, which moved their gaps by under 1%.", "In the first 63 repeats in Quantum ESPRESSO, with other potentials, PBEsol's 1/ε differed by a median 3%. Soft crystals differed more: KTaO₃'s permittivity was about 330 here and 2,500 there, and BaO's 109 and 75.", "A doped cell is one arrangement, and not an average over them. So the arrangement, and the cell's shape, can decide the sign of a change, and of a trend with the share.", "The learned potential slightly favours polar forms. Of the first 135 cells that were searched again from another seed, two ended lower, by 1 and 4 meV per formula unit. "], "doubts": ["Some of these results are doubtful; see the notes after them."], "static_permittivity_along_a_b_c": {"r²SCAN+rVV10": [56.1, 40.3, 56.1], "PBEsol": [62.0, 49.5, 62.0], "LDA": [84.8, 60.9, 84.8]}, "mean_static_permittivity": {"r²SCAN+rVV10": 50.9, "PBEsol": 57.8, "LDA": 76.9}, "principal_static_permittivities": {"r²SCAN+rVV10": [34.6, 53.4, 64.7], "PBEsol": [42.0, 60.2, 71.4], "LDA": [54.6, 77.5, 98.5]}, "optical_permittivity_along_a_b_c": {"PBEsol on the r²SCAN+rVV10 structure": [5.99, 6.13, 5.99], "PBEsol": [6.04, 6.24, 6.04], "LDA": [6.25, 6.52, 6.25]}, "along c (the most polarisable axis in PBEsol)": {"static_permittivity's_numerical_range": {"r²SCAN+rVV10": [55.0, 57.4], "PBEsol": [60.6, 63.5], "LDA": [82.2, 87.6]}, "permittivity_between_fields_of_±1_MV_per_cm": {"r²SCAN+rVV10": 173, "PBEsol": 242, "LDA": 222}, "polarisation_gained_in_each_field_uC_per_cm2": {"r²SCAN+rVV10": [26.2, 4.24], "PBEsol": [38.11, 4.62], "LDA": [33.48, 5.71]}, "energy_stored_in_each_field_J_per_cm3": {"r²SCAN+rVV10": [7.36, 2.02], "PBEsol": [4.34, 2.19], "LDA": [3.92, 2.65]}}, "soft_mode_along_a_b_c_per_cm": {"r²SCAN+rVV10": [170, 172, 170], "PBEsol": [158, 160, 158], "LDA": [149, 171, 149]}, "its_share_of_the_ions'_permittivity": {"r²SCAN+rVV10": [0.22, 0.19, 0.22], "PBEsol": [0.18, 0.19, 0.18], "LDA": [0.32, 0.18, 0.32]}, "the_cell's_lowest_and_highest_optical_vibration_per_cm": {"PBEsol": [96, 863]}, "gap_eV": {"r²SCAN+rVV10": 2.15, "PBEsol": 1.77, "LDA": 1.6, "HSE06": 3.12, "dielectric-dependent hybrid": 3.17}, "dielectric-dependent_hybrid's_share_of_exact_exchange": 0.166, "space_group": {"r²SCAN+rVV10": "Cm, with a polar distortion", "PBEsol": "Cm, with a polar distortion", "LDA": "Cm, with a polar distortion"}, "a_b_c_A": {"r²SCAN+rVV10": [4.007, 4.05, 4.007], "PBEsol": [3.994, 4.031, 3.994], "LDA": [3.957, 3.985, 3.957]}, "angles_deg": {"r²SCAN+rVV10": [90.1, 90.1, 89.9], "PBEsol": [90.1, 90.1, 89.9], "LDA": [90.1, 90.0, 89.9]}, "volume_per_formula_unit_A3": {"r²SCAN+rVV10": 65.01, "PBEsol": 64.3, "LDA": 62.39}, "mean_polar_shift_of_Ti_along_a_b_c_A": {"r²SCAN+rVV10": [0.09, 0.127, -0.09], "PBEsol": [0.088, 0.118, -0.088], "LDA": [0.069, 0.094, -0.069]}, "polarisation_of_the_ions'_shifts_by_formal_charges_uC_per_cm2": {"r²SCAN+rVV10": 22.5, "PBEsol": 21.8, "LDA": 17.8}, "mean_angle_at_the_anions_that_join_octahedra_deg": {"r²SCAN+rVV10": 172.5, "PBEsol": 172.7, "LDA": 174.1}, "what_explains_them_in_r²SCAN+rVV10": {"by_element": {"Ba": {"mean_bond_A": 2.839, "shortest_bond_A": 2.755, "coordination": 11.9, "largest_shift_A": 0.13, "mean_PBEsol_born_charge_along_a_b_c_e": [2.8, 2.78, 2.8]}, "Ti": {"mean_bond_A": 1.953, "shortest_bond_A": 1.849, "coordination": 5.1, "largest_shift_A": 0.2, "mean_PBEsol_born_charge_along_a_b_c_e": [6.26, 6.03, 6.26]}, "Ta": {"mean_bond_A": 2.007, "shortest_bond_A": 1.887, "coordination": 5.6, "largest_shift_A": 0.17, "mean_PBEsol_born_charge_along_a_b_c_e": [7.13, 7.97, 7.13]}, "O": {"largest_shift_A": 0.06, "mean_PBEsol_born_charge_along_a_b_c_e": [-3.09, -2.86, -3.09]}, "N": {"largest_shift_A": 0.03, "mean_PBEsol_born_charge_along_a_b_c_e": [-2.26, -6.61, -2.26]}}, "framework's_bonds": {"ideal": 48, "lost": 0, "new": 0}, "valence_edge": {"over_the_mean_potential_at_the_oxygen_cores_eV": 122.57, "elements'_shares": {"O": 0.54, "N": 0.36, "Ta": 0.06}}, "conduction_edge": {"over_the_mean_potential_at_the_oxygen_cores_eV": 124.72, "elements'_shares": {"Ti": 0.8, "Ta": 0.12, "O": 0.07}}}, "changes": {"from": "perovskite BaTiO₃, stress-free", "1000 over the mean static permittivity": {"r²SCAN+rVV10": -0.8, "PBEsol": -0.6, "LDA": 1.8, "methods_agree_on_the_sign": "no"}, "the permittivity between fields of ±1 MV/cm along the most polarisable axis": {"r²SCAN+rVV10": 119.6, "PBEsol": 175.6, "LDA": -37.0, "methods_agree_on_the_sign": "no"}, "the gap, in eV": {"r²SCAN+rVV10": -0.6, "PBEsol": -0.55, "LDA": -0.53, "HSE06": -0.75, "dielectric-dependent hybrid": -0.71, "methods_agree_on_the_sign": "yes"}}, "r²SCAN+rVV10_structure": {"cell_A": [[8.013, 0.009, -0.007], [0.01, 8.099, -0.01], [-0.007, -0.01, 8.013]], "fractional_positions": {"Ba": "0.9999 0.0080 0.0001; 0.9997 0.0068 0.4951; 0.0028 0.5006 0.9972; 0.0027 0.5011 0.4978; 0.5049 0.0068 0.0003; 0.5048 0.0060 0.4952; 0.5022 0.5011 0.9973; 0.5020 0.5015 0.4980", "Ti": "0.2583 0.2633 0.2418; 0.2605 0.2509 0.7395; 0.2600 0.7614 0.2482; 0.7573 0.2633 0.2427; 0.7582 0.2633 0.7417; 0.7604 0.7605 0.2396; 0.7518 0.7614 0.7400", "Ta": "0.2508 0.7654 0.7492", "O": "0.2477 0.2483 0.0093; 0.9932 0.2476 0.2529; 0.2479 0.9893 0.2516; 0.2479 0.2485 0.5035; 0.9907 0.2483 0.7523; 0.2478 0.7445 0.0036; 0.9936 0.7459 0.2519; 0.2481 0.4918 0.2515; 0.2477 0.7439 0.4994; 0.9964 0.7445 0.7522; 0.2471 0.4922 0.7529; 0.7471 0.2476 0.0068; 0.4950 0.2472 0.2530; 0.7481 0.9899 0.2519; 0.7470 0.2472 0.5050; 0.4965 0.2485 0.7521; 0.7484 0.9893 0.7521; 0.7481 0.7459 0.0064; 0.4928 0.7462 0.2519; 0.7475 0.4916 0.2525; 0.7481 0.7462 0.5072; 0.5006 0.7439 0.7523; 0.7485 0.4918 0.7519", "N": "0.2482 0.9984 0.7518"}}, "notes_on_the_results": {"doubts": ["In r²SCAN+rVV10, PBEsol and the LDA a field of 1 MV/cm seems to switch the cell to another polarisation or form, which may even lie slightly lower, so the permittivity between the fields includes that jump, and may not be reversible.", "In r²SCAN+rVV10, PBEsol and the LDA the cell is polar, so its permittivity may be a frozen ferroelectric's, and far from that at room temperature."]}, "run_times": ["a search with the learned potential PET-MAD (40 atoms): 219 s on 16 vCPUs (Intel Xeon).", "PBEsol relaxation in VASP, 5 runs (40 atoms): 433 to 1,264 s each on 32 vCPUs (AMD EPYC, Intel Xeon).", "PBEsol forces on displaced atoms in VASP, 8 runs (40 atoms): 1,640 to 2,198 s each on 32 vCPUs (AMD EPYC, Intel Xeon).", "r²SCAN+rVV10 relaxation in VASP, 2 runs (40 atoms): 1,209 to 1,409 s each on 32 vCPUs (AMD EPYC).", "PBEsol permittivity and Born charges by perturbation theory in VASP, 2 runs (40 atoms): 2,019 to 2,660 s each on 32 vCPUs (AMD EPYC).", "r²SCAN+rVV10 forces on displaced atoms in VASP, 4 runs (40 atoms): 1,026 to 1,443 s each on 32 vCPUs (AMD EPYC, Intel Xeon).", "r²SCAN+rVV10 relaxation under constant forces in VASP, 8 runs (40 atoms): 1,543 to 2,268 s each on 32 vCPUs (AMD EPYC, Intel Xeon).", "r²SCAN+rVV10 levels on a fine mesh in VASP (40 atoms): 832 s on 32 vCPUs (Intel Xeon).", "PBEsol relaxation under constant forces in VASP, 4 runs (40 atoms): 331 to 1,231 s each on 32 vCPUs (AMD EPYC, Intel Xeon).", "PBEsol levels on a fine mesh in VASP, 2 runs (40 atoms): 549 to 778 s each on 32 vCPUs (AMD EPYC).", "LDA relaxation in VASP (40 atoms): 757 s on 32 vCPUs (AMD EPYC).", "LDA forces on displaced atoms in VASP, 2 runs (40 atoms): 912 to 1,992 s each on 32 vCPUs (AMD EPYC).", "LDA permittivity and Born charges by perturbation theory in VASP (40 atoms): 1,457 s on 32 vCPUs (AMD EPYC).", "LDA relaxation under constant forces in VASP, 3 runs (40 atoms): 460 to 1,286 s each on 32 vCPUs (AMD EPYC, Intel Xeon).", "LDA levels on a fine mesh in VASP (40 atoms): 433 s on 32 vCPUs (Intel Xeon).", "HSE06 single point in VASP (40 atoms): 1,783 s on 32 vCPUs (AMD EPYC).", "dielectric-dependent hybrid single point in VASP (40 atoms): 1,346 s on 32 vCPUs (AMD EPYC)."]}